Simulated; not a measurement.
{"title": "Next cycle's ligand exchange, on β-Si₃N₄(0001) with 6.0 NH₂ and 6.0 NH per nm²: first AlMe₃ monomer binds at N–H and loses Me as CH₄; then NH₃ replaces the grafted group's Me with NH₂, releasing CH₄ (twice); and in this step SiH₂I₂ binds at the grafted group's N–H and loses I as HI", "sort": "next cycle's ligand exchange", "process": "Steps of this sort occur in a precursor's half-cycle of atomic layer deposition. These molecules and this surface are one of many combinations that were calculated for comparison, and need not be a working process.", "equation": "Al–N–H* + SiH₂I₂ → Al–N–SiH₂I* + HI", "notation": "A star marks what is bound to the surface. The atoms before a grafted atom count the surface's hydrogens that its ligands have taken, and it may be bonded to more. Me is methyl.", "surface": "β-Si₃N₄(0001) with 6.0 NH₂ and 6.0 NH per nm², carrying the product of N–H* + AlMe₃ → N–AlMe₂* + CH₄, and then of N–AlMe₂* + NH₃ → N–AlMe(NH₂)* + CH₄, and then of N–AlMe(NH₂)* + NH₃ → N–Al(NH₂)₂* + CH₄. Its Al atom is bonded to one N and two NH₂ of the face's own", "molecules": ["AlMe₃, trimethylaluminium (TMA)", "NH₃, ammonia", "SiH₂I₂, diiodosilane", "HI, hydrogen iodide"], "series": [{"series": "on β-Si₃N₄(0001) with 6.0 NH₂ and 6.0 NH per nm²: first AlMe₃ monomer binds at N–H and loses Me as CH₄; then NH₃ replaces the grafted group's Me with NH₂, releasing CH₄ (twice); and in this step SiH₂L₂ binds at the grafted group's N–H and loses L as HL", "what_changes": "the ligand L", "here": "I"}, {"series": "on β-Si₃N₄(0001) with 6.0 NH₂ and 6.0 NH per nm², at a grafted M–NH₂: SiH₂I₂ binds at N–H and loses I as HI", "what_changes": "the hydroxide or amide that is grafted beneath", "here": "Al(NH₂)₂"}], "method": {"slab": "The slab was cut from the bulk crystal, with five atomic planes. Its lowest layers are held at the bulk's places, and their cut bonds are capped with H. Its top was annealed with the learned potential PET-MAD-S 1.6, and r²SCAN+rVV10 then chose among several forms. The cell has r²SCAN+rVV10's own lattice constants. The crystal's own narrow channels run straight through the slab, to its held back. For this record DFT relaxed all but the 60 held atoms of the slab's 165 (AlSi₄₅N₇₁H₄₈), in a periodic cell of 13.16 by 13.16 Å at 120° (1.50 nm²) that is 25 Å high. Any DFT that went into making the slab beforehand, as for its lattice constants, was done in our DFT code, another plane-wave PAW code.", "dft": "Plane-wave PAW DFT in VASP 6.6.1, with a cutoff of 500 eV, the Γ point alone, Gaussian smearing of 0.01 eV and a dipole correction. Each gas is one molecule in a box, at the same cutoff. The PAW datasets are VASP's Al, H_GW, I, N_GW_new and Si, whose projectors are applied in real space on slabs. Structures were converged on r²SCAN+rVV10's own forces, to 0.03 eV/Å unless a doubt says otherwise, by our optimiser, in which a learned potential only chooses the next point. Each energy is then a single point from a fresh start, with its total moment held at a whole number. Where a closed shell on a slab had orbitals that polarise easily, or a narrow gap, a start with opposed moments was tried too, and a triplet if that won, if the gap was narrow or, in r²SCAN+rVV10, if one atom had filled and empty levels close together. A molecule with a small gap was tried at other total moments. Other methods began from r²SCAN+rVV10's moments, and on a slab kept an open shell's total. The lowest state is given, and that search can miss a lower one. The values in HSE06-D3(BJ), rev-vdW-DF2 and RPBE are such single points on r²SCAN+rVV10's structures, and not those methods' own minima or saddles. RPBE has no dispersion term, so can put a state that dispersion binds, as it does a large adsorbed molecule, far too high. Short launches in RPBE start each run, seed its spins, and print the charges of r²SCAN+rVV10's orbitals, which they then hold still. Their energies and forces, of which VASP can warn, aren't used.", "search": "Paths were searched with the potential PET-MAD (PET-MAD-S 1.6, learned from r²SCAN without spin), with D3(BJ) added. From 14 choices of reacting atoms it relaxed 224 poses with the bonds half made, tried to climb from 36 of them to saddles, and drove the bonds from 20 other starts, and found 21 paths, repeats included. The choices were of these sorts: at an NH₂ bonded to one Al, with that group's own hydrogen; at an NH₂ bonded to one Al, with the proton brought to an NH₂ bonded to one Si; at an NH₂ bonded to one Al, with the proton brought to an NH bonded to two Si; at an NH₂ bonded to one Al, with the proton brought to an NH₂ bonded to one Al. A second learned potential made 171 further searches for saddles and relaxed 200 poses of the adsorbed gas. 9 of the lowest paths were then tried in DFT. The record gives one that runs downhill from the gas if there is one, and otherwise the lowest, preferring those without side reactions. Each saddle has a negative curvature in DFT, and was followed down on both sides. A lower path, or another reaction altogether, may exist. Any barrier between the gas and the path's start wasn't searched for in DFT.", "zero_point_terms": "They are harmonic, from the vibrations of 13 atoms at and around the reacting bonds, with all the others held. Each is for r²SCAN+rVV10's own states, and needn't suit a method whose value is between others. DFT's are from central differences of 0.03 Å, which soften the turning of an X–H, so that a free H₂'s or HF's reads up to about 200i cm⁻¹. "}, "known_errors": ["This sort of step missed our check against measurements. Against 4 measured apparent activation energies, of silanes with silica's OH and of water with Al–CH₃, with zero-point terms added, r²SCAN+rVV10 was off by 0.27 eV on average (31% of their mean size), and too low in 2. On the same structures the error was 0.26 eV (30%) in HSE06-D3(BJ), 0.28 eV (33%) in rev-vdW-DF2, 0.48 eV (56%) in RPBE. Of 5 differences over 0.3 eV between those cases, r²SCAN+rVV10 had the right sign in 3, and was off by 0.45 eV (55%) on average. One reference was measured in supercritical CO₂, and one is our slope through two measured rates. No barrier of a metal precursor, or on a nitride, was checked. As a rough test of energies, one molecule's ligand exchanges in r²SCAN+rVV10 released this share of a whole cycle's measured heat, which includes the film's condensation: 72% for Al₂O₃. These checks, and any counts of repeated searches, are from calculations in our DFT code, another code. On our DFT code's structures for 81 cases, VASP's barriers and energies differed from that code's by a mean 0.016 eV in r²SCAN+rVV10 (1.4% of their mean size), by 0.009 eV or less in HSE06-D3(BJ) and RPBE (under 1%), and by 0.031 eV in rev-vdW-DF2 (3%). In the 38 quickest of 64 cases that were repeated whole, r²SCAN+rVV10's values differed by a median 0.013 eV (1%). But three of those searches ended with another path or site, and had values up to fourfold, or 1.5 eV, apart.", "In 97 random steps of this kind, searched with one potential, a second search with twice the tries found a path more than 0.1 eV lower, or one with no barrier, in 16, where barriers averaged 0.9 eV. Three slower ones hadn't ended, and neither search can find a mechanism that wasn't among its routes.", "In our DFT code, a finer k-mesh moved barriers and reaction energies by under 0.01 eV on average (under 1%), and by 0.17 eV at most.", "Energies are electronic ones, extrapolated to no smearing, with no zero-point, thermal or entropy terms and no spin–orbit coupling. They hold for this slab and coverage, and the slab's size wasn't varied for this case."], "doubts": ["Some of these results are doubtful; see the notes after them."], "reacting_bonds": {"site_and_mechanism": "at an NH₂ bonded to one Al, with the proton brought to an NH₂ bonded to one Si", "bonds_to_form": ["Si166–N162"], "bonds_to_break": ["N162–H165", "Si166–I170"], "pairs_that_the_search_drew_together": ["H165–I170", "H165–N142"]}, "outcome": "One saddle was found on the path. The path's largest rise is from the adsorbed complex to the products apart.", "values": [{"quantity": "barrier, for a later part of the step", "definition": "The energy of the saddle less that of the adsorbed complex. The path itself starts 0.40 eV above the latter, and no barrier between those two was calculated.", "eV": null}, {"quantity": "saddle's energy from the gas, for a later part of the step", "definition": "The energy of the saddle less that of the reactants apart. It's negative where the saddle lies below the gas's level.", "eV": null}, {"quantity": "reverse barrier, for a part of the step", "definition": "The energy of the saddle less that of the path's end.", "eV": null}, {"quantity": "largest rise", "definition": "Each method's own largest rise from one state to a later one, between the reactants and the products, among the states that it calculated. In r²SCAN+rVV10 it's from the adsorbed complex to the products apart.", "eV": {"r²SCAN+rVV10": 1.44, "HSE06-D3(BJ)": 1.61, "rev-vdW-DF2": 1.36, "RPBE": 0.89}, "agreement": "The slab's 3 methods with dispersion span 0.25 eV, or 17% of r²SCAN+rVV10's value.", "zero_point_term_to_add_eV": {"r²SCAN+rVV10": -0.19}}, {"quantity": "adsorption energy", "definition": "The energy of the adsorbed complex less that of the reactants apart. It's negative where the gas binds. In that state N162–Si166 formed already, though none of the step's bonds has parted. Only places near the reacting sites were searched.", "eV": {"r²SCAN+rVV10": -1.69, "HSE06-D3(BJ)": -1.9, "rev-vdW-DF2": -1.58, "RPBE": -0.72}, "agreement": "The slab's 3 methods with dispersion agree on the sign, and span 0.32 eV, or 19% of r²SCAN+rVV10's value. RPBE, without dispersion, has the same sign as r²SCAN+rVV10.", "zero_point_term_to_add_eV": {"r²SCAN+rVV10": 0.07}}, {"quantity": "reaction energy", "definition": "The energy of the products apart less that of the reactants apart. It's negative where the step releases energy. The surface after was relaxed from this path's end, and may not be in its lowest form.", "eV": {"r²SCAN+rVV10": -0.25, "HSE06-D3(BJ)": -0.3, "rev-vdW-DF2": -0.22, "RPBE": 0.18}, "agreement": "The slab's 3 methods with dispersion agree on the sign, and span 0.08 eV, or 32% of r²SCAN+rVV10's value. RPBE, without dispersion, has the opposite sign to r²SCAN+rVV10.", "zero_point_term_to_add_eV": {"r²SCAN+rVV10": -0.12}}, {"quantity": "reaction energy to the lowest product found", "definition": "The same equation's energy, to the lowest product of a separate search over sites and conformers, which a learned potential proposed and DFT relaxed. No path to that product was calculated. This case's series take this value. Its route or site, before it relaxed: at an NH₂ bonded to one Al, with the proton brought to an NH₂ bonded to one Al. In it N158 is bonded to H161, H160 and Al157; N162 is bonded to H164, Si166 and Al157; Si166 is bonded to H167, H168, N162 and I170.", "eV": {"r²SCAN+rVV10": -0.37, "HSE06-D3(BJ)": -0.4, "rev-vdW-DF2": -0.32, "RPBE": 0.04}, "agreement": "The slab's 3 methods with dispersion agree on the sign, and span 0.08 eV, or 22% of r²SCAN+rVV10's value. RPBE, without dispersion, has the opposite sign to r²SCAN+rVV10."}, {"quantity": "reaction energy before anything leaves", "definition": "The energy of the path's end less that of the reactants apart. At the path's end the acid is a salt, with its proton on N142, 3.6 Å from the halide.", "eV": null}, {"quantity": "desorption energy of what leaves", "definition": "The energy of the products apart less that of the path's end. It includes the surface's relaxation afterwards, and no barrier to it was searched for. At the path's end the acid is a salt, with its proton on N142, 3.6 Å from the halide.", "eV": null}], "notes": ["No rate is given, since the barrier or the vibrations that were calculated don't support one.", "HSE06-D3(BJ)'s exact exchange is on VASP's coarser grid (PRECFOCK = Fast). "], "states": {"about": "All of these are r²SCAN+rVV10's, unless a key names another method. An atom's number is its place in the cell, and a bonded neighbour is any atom within about 1.3 times the sum of the covalent radii, which at a saddle can be a mere contact. Energies count from the surface before the step, with any arriving gas far away. An imaginary wavenumber is from DFT's curvature along a direction that the optimiser's model gave, so its size is roughly a lower limit. Stiff vibrations are the harmonic ones above 1300 cm⁻¹, of the atoms around the reacting bonds alone. A slab's gap and edges are those of the whole thin slab at its k-points, surface states and underside included, so they aren't the material's own. Where a molecule has no bound empty level, its LUMO is a state of its box. The dipole is the whole cell's, and is positive where its positive end is on top. Bader's charges are from VASP's smooth valence density, in basins that critic2 found, and in tests lay up to 0.23 e from those of our DFT code (about 6% of Si's, and 10% of H's). ", "in_order": [{"state": "the surface before the step", "is": "a minimum", "lengths_Å": {"N162–H165": 1.01, "H165–N142": 3.93}, "stiff_vibrations_per_cm": [1536, 1577, 3467, 3491, 3575, 3578], "bonded_neighbours_Å": {"N142": "H163 1.01, H145 1.01, Si89 1.73", "N162": "H164 1.01, H165 1.01, Al157 1.85", "H165": "N162 1.01"}, "bader_charges_e": {"N142": -1.69, "N162": -1.58, "H165": 0.38}, "gap_eV": {"r²SCAN+rVV10": 3.64, "HSE06-D3(BJ)": 4.17}, "band_edges_from_the_vacuum_eV": {"r²SCAN+rVV10": {"highest_filled": -4.43, "lowest_empty": -0.8}, "HSE06-D3(BJ)": {"highest_filled": -5.02, "lowest_empty": -0.85}}, "dipole_e_Å": 0.59}, {"state": "the arriving gas", "is": "a molecule of SiH₂I₂", "lengths_Å": {"Si166–I170": 2.43}, "stiff_vibrations_per_cm": [2241, 2260], "bonded_neighbours_Å": {"Si166": "H167 1.48, H168 1.48, I170 2.43, I169 2.43", "I170": "Si166 2.43"}, "bader_charges_e": {"Si166": 2.34, "I170": -0.56}, "homo_lumo_gap_eV": {"r²SCAN+rVV10": 4.9, "HSE06-D3(BJ)": 5.48}}, {"state": "the adsorbed complex", "is": "a minimum off the path, the lowest that was found with the gas whole, which may lie at another site", "energy_eV": -1.69, "lengths_Å": {"Si166–I170": 2.79, "Si166–N162": 1.79, "Si166–H165": 2.27}, "stiff_vibrations_per_cm": [1533, 1546, 2275, 2323, 3196, 3417, 3479, 3585], "bonded_neighbours_Å": {"H165": "N162 1.02", "Si166": "H168 1.46, H167 1.46, N162 1.79, I169 2.73, I170 2.79", "I170": "Si166 2.79"}, "bader_charges_e": {"N162": -1.79, "H165": 0.45, "Si166": 2.5, "I170": -0.65, "sum over the atoms from the gas": -0.01}, "gap_eV": {"r²SCAN+rVV10": 4.14, "HSE06-D3(BJ)": 4.84}, "dipole_e_Å": -0.58}, {"state": "the path's start", "is": "a minimum", "energy_eV": -1.29, "lengths_Å": {"Si166–N162": 1.79, "N162–H165": 1.06, "Si166–I170": 4.02, "H165–I170": 2.41, "H165–N142": 2.68}}, {"state": "the saddle", "is": "a saddle", "lengths_Å": {"Si166–N162": 1.76, "N162–H165": 1.25, "Si166–I170": 4.0, "H165–I170": 3.43, "H165–N142": 1.34}, "angles_deg": {"H165–N162–Si166": 121, "I170–Si166–N162": 82}, "imaginary_wavenumber_per_cm": 728, "stiff_vibrations_per_cm": [1514, 1574, 1663, 2215, 2277, 3357, 3409, 3501], "bonded_neighbours_Å": {"H165": "N162 1.25, N142 1.34", "Si166": "H167 1.47, H168 1.48, N162 1.76, I169 2.45", "I170": "none"}, "bader_charges_e": {"N142": -1.63, "N162": -1.83, "H165": 0.52, "Si166": 2.61, "I170": -0.8}, "gap_eV": {"r²SCAN+rVV10": 3.35, "HSE06-D3(BJ)": 3.79}, "dipole_e_Å": -0.52}, {"state": "the path's end", "is": "a minimum", "lengths_Å": {"Si166–N162": 1.7, "N162–H165": 1.78, "Si166–I170": 5.09, "H165–I170": 3.59, "H165–N142": 1.05}, "bonded_neighbours_Å": {"N142": "H163 1.04, H145 1.04, H165 1.05, Si89 1.80", "H165": "N142 1.05", "Si166": "H167 1.48, H168 1.48, N162 1.70, I169 2.50", "I170": "none"}, "bader_charges_e": {"N142": -1.63, "N162": -1.94, "H165": 0.52, "Si166": 2.63, "I170": -0.76}, "gap_eV": {"r²SCAN+rVV10": 4.02, "HSE06-D3(BJ)": 4.48}, "dipole_e_Å": -0.55}, {"state": "the surface after the step", "is": "a minimum", "lengths_Å": {"Si166–N162": 1.68}, "stiff_vibrations_per_cm": [1525, 2210, 2250, 3513, 3534, 3621], "bonded_neighbours_Å": {"N142": "H163 1.01, H145 1.01, Si89 1.73", "N162": "H164 1.01, Si166 1.68, Al157 1.88", "Si166": "H168 1.48, H167 1.48, N162 1.68, I169 2.55"}, "bader_charges_e": {"N142": -1.67, "N162": -1.95, "Si166": 2.61}, "gap_eV": {"r²SCAN+rVV10": 3.89, "HSE06-D3(BJ)": 4.47}, "band_edges_from_the_vacuum_eV": {"r²SCAN+rVV10": {"highest_filled": -5.07, "lowest_empty": -1.17}, "HSE06-D3(BJ)": {"highest_filled": -5.65, "lowest_empty": -1.18}}, "dipole_e_Å": 0.06}, {"state": "the leaving gas", "is": "a molecule of HI", "lengths_Å": {"H165–I170": 1.61}, "stiff_vibrations_per_cm": [2341], "bonded_neighbours_Å": {"H165": "I170 1.61", "I170": "H165 1.61"}, "bader_charges_e": {"H165": -0.04, "I170": 0.04}, "homo_lumo_gap_eV": {"r²SCAN+rVV10": 5.61, "HSE06-D3(BJ)": 6.2}}]}, "structures": {"about": "Positions in Å of the reacting groups and the atoms that hold them, with the vacuum along +z. The slab is periodic in its plane, so two bonded atoms may be printed a cell apart. The minima and saddles are r²SCAN+rVV10's.", "the saddle": "Si89 10.49 0.22 12.96; N142 11.08 1.00 14.42; H145 10.56 1.78 14.83; Al157 11.14 -2.27 14.59; N162 11.01 -0.98 16.05; H163 12.04 1.35 14.33; H164 10.01 -0.90 16.25; H165 11.14 0.07 15.38; Si166 11.72 -1.12 17.65; H167 11.32 0.01 18.50; H168 11.28 -2.41 18.24; I169 14.17 -1.24 17.67; I170 12.71 2.69 16.95"}, "notes_on_the_results": {"doubts": ["A form in which the Si bridges both N atoms and has lost its second I lies lower, but that is a further reaction.", "At the path's start Si166–I170 parted already. No saddle was located for that, and one may lie higher.", "One of the potential's lowest adsorbed complexes reacted as DFT relaxed it, by this step or another, so there may be a way with no barrier, or a deeper well before the saddle."]}, "run_times": ["search for the lowest product with the learned potential PET-MAD and D3(BJ), 4 runs (170 to 172 atoms): 489 to 857 s each on 16 vCPUs (AMD EPYC, Intel Xeon).", "first guesses at the step's saddles with the learned potential PET-MAD and D3(BJ), 4 runs (170 to 172 atoms): 481 to 975 s each on 16 vCPUs (AMD EPYC, Intel Xeon).", "relaxations with a learned potential, and not DFT, 5 runs (165 to 170 atoms): 38 to 61 s each on one shared H100.", "checks of the proposed structures with the learned potential PET-MAD and D3(BJ), 5 runs (170 to 172 atoms): 55 to 367 s each on 8 vCPUs (AMD EPYC, Intel Xeon).", "r²SCAN+rVV10 relaxation in VASP, with the learned potential PET-MAD choosing the steps (159 atoms): 1,488 s on 16 vCPUs (AMD EPYC).", "r²SCAN+rVV10 single point in VASP, after a rough start in RPBE, 28 runs (159 to 170 atoms): 253 to 748 s each on 32 vCPUs (AMD EPYC, Intel Xeon).", "r²SCAN+rVV10 relaxation of a molecule in VASP, with the learned potential PET-MAD choosing the steps, 4 runs (2 to 13 atoms): 55 to 1,055 s each on 8 vCPUs (AMD EPYC).", "r²SCAN+rVV10 single point of a molecule in VASP, after a rough start in RPBE, 4 runs (2 to 13 atoms): 83 to 161 s each on 8 vCPUs (AMD EPYC, Intel Xeon).", "r²SCAN+rVV10 relaxation in VASP, with the learned potential PET-MAD choosing the steps, 24 runs (165 to 170 atoms): 333 to 1,064 s each on 32 vCPUs (AMD EPYC, Intel Xeon).", "search for the step's paths with the learned potential PET-MAD and D3(BJ) (170 atoms): 14,569 s on 16 vCPUs (AMD EPYC).", "searches for saddles and their ends with a learned potential, and not DFT, 3 runs (170 atoms): 22 to 289 s each on one shared H100.", "turning groups about their bonds, with no energies: 5 s on 4 vCPUs (AMD EPYC).", "r²SCAN+rVV10 search for saddles and their ends in VASP, with the learned potential PET-MAD choosing the steps, 3 runs (170 atoms): 4,096 to 15,722 s each on 32 vCPUs (AMD EPYC, Intel Xeon).", "rev-vdW-DF2 single point in VASP, after a rough start in RPBE, 6 runs (165 to 170 atoms): 192 to 939 s each on 16 vCPUs (AMD EPYC, Intel Xeon).", "RPBE single point in VASP, after a rough start in RPBE, 6 runs (165 to 170 atoms): 164 to 448 s each on 16 vCPUs (AMD EPYC, Intel Xeon).", "HSE06-D3(BJ) single point in VASP, after a rough start in RPBE, 6 runs (165 to 170 atoms): 600 to 1,185 s each on 32 vCPUs (AMD EPYC, Intel Xeon).", "rev-vdW-DF2 single point of a molecule in VASP, after a rough start in RPBE, 2 runs (2 to 5 atoms): 39 to 62 s each on 8 vCPUs (AMD EPYC, Intel Xeon).", "RPBE single point of a molecule in VASP, after a rough start in RPBE, 2 runs (2 to 5 atoms): 12 to 41 s each on 8 vCPUs (AMD EPYC).", "HSE06-D3(BJ) single point of a molecule in VASP, after a rough start in RPBE, 2 runs (2 to 5 atoms): 21 to 32 s each on 8 vCPUs (AMD EPYC, Intel Xeon).", "r²SCAN+rVV10 force constants by finite differences in VASP, 5 runs (165 to 170 atoms): 5,177 to 9,490 s each on 32 vCPUs (AMD EPYC, Intel Xeon).", "r²SCAN+rVV10 force constants by finite differences in VASP, 2 runs (2 to 5 atoms): 276 to 1,104 s each on 8 vCPUs (AMD EPYC, Intel Xeon)."]}